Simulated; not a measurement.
{"step": "SiOH* → OH* + Si*", "face": "Mo₅Si₃(110)", "about": "Part of a network of reactions for the thermal atomic layer deposition of Mo5Si3 on itself. The slab was cut from the crystal at rev-vdW-DF2's lattice (a = 9.661, c = 4.905 Å), and is 6.8 Å thick, with its lowest 39% of atoms held and Si outermost. In rev-vdW-DF2 it had the lowest surface energy of 18 endings of 3 low-index faces that aren't polar, each in its smallest cell, at chemical potentials midway between those of the film's equilibria with its two neighbouring solids. In rev-vdW-DF2's tests of this slab with Cl, CO and an adatom, a finer k-mesh than the energies' moved an energy of adsorption by up to 0.01 eV (0.7%), a wider cell (where the site was the same) by 0.010 eV (0.5%), and more held layers by 0.11 eV (5.8%), where the percentages are of those energies' mean size.", "method": "Plane-wave PAW DFT in our DFT code. rev-vdW-DF2 made the structures and vibrations, from starts that learned potentials proposed, and r²SCAN+rVV10, optB88-vdW and RPBE are single points on those structures. optB88-vdW is close kin to rev-vdW-DF2, so their agreement shows little, and RPBE has no dispersion, so it binds large fragments too weakly. A star marks what is adsorbed. Each fragment is alone in its cell on a clean face, where a film that grows is crowded and rough. Energies are electronic, with no zero-point energy unless they say so. The slab is Mo30Si24, with its lowest 21 atoms held, in a cell of 1.01 nm² by 22.5 Å, with a dipole correction. Its k-mesh is 2×2 shifted for structures and 3×3 for energies, which are extrapolated from a Gaussian smearing of 0.2 eV. Each energy had a search for lower electronic states. rev-vdW-DF2's also tested for a magnet, and the other methods have spin only where it found one. Wavenumbers are with the slab held still, so by the reduced mass the stretch of a bond to one of its atoms is too low, by up to about half where that atom is much the lighter. Reactants and products are each at their lowest found, and apart, from runs that aren't among those timed here. Atoms count as bonded within 1.22 times the sum of their covalent radii plus 0.1 Å, and hollows of different stacking aren't told apart.", "search": "The learned potential PET-MAD began 18 scans and 40 guesses with the bonds half made, and refined the lowest, which it also tried at 24 other places. Another learned potential climbed from 32 copies of the lowest tops. DFT tried 4 of the lowest paths, and a lower one may exist. Moves between sites and conformers are taken to be faster than the step. One calculator jumped between all these structures, which is the likely cause of any warning on its trajectory's energy.", "known_errors": ["Against 15 barriers of small molecules on Ru, Rh, Ir and NiAl, derived from measurements (three are those of functionals that match molecular beams, one of them RPBE), the mean absolute error was 0.41 eV (46% of the mean size) in rev-vdW-DF2, 0.50 (55%) in r²SCAN+rVV10, 0.35 (39%) in optB88-vdW and 0.16 (18%) in RPBE. On average rev-vdW-DF2 put the 7 from the gas 0.56 eV (77%) too low, the 5 splittings on the surface 0.29 eV (31%) too low and the 3 recombinations 0.28 eV (22%) too high. In rev-vdW-DF2, 29 differences between them of over 0.2 eV (0.87 on average) were 58% off, and 86% had the right sign. So rev-vdW-DF2 missed our pass mark (0.2 eV and 25%, with differences under 50% off and 85% right in sign). RPBE met it. Trends between faces are barely tested. No measured case had a halogen, a precursor or a large ligand, or was on Mo or a silicide.", "A random 162 steps were searched again on PET-MAD alone, about three times as hard and from another seed. In rev-vdW-DF2 its top was over 0.1 eV lower (about 14% of a typical barrier) in 24, and that much higher in 11. Only 10 of the lower ones were converged saddles that lead to the products, and those were at most 0.5 eV lower.", "As a test of the program alone, VASP made r²SCAN+rVV10 single points on the same structures for 1099 steps of smaller fragments without spin. Its barriers differed from our DFT code's by a mean 0.004 eV (0.6% of their mean size), and by at most 0.03."], "outcome": "The top is a saddle that was converged on DFT's forces, with a negative curvature along its mode. DFT relaxations from its two sides gave the structures before and after it. Those could stop at 0.05 eV/Å, so either may be a shelf and no true minimum.", "top_above_the_reactants_eV": {"rev-vdW-DF2": 1.06, "r²SCAN+rVV10": 1.2, "optB88-vdW": 1.05, "RPBE": 1.15, "range": "0.15 eV, 13% of their mean size (0.15 eV without RPBE)"}, "reaction_energy_eV": {"rev-vdW-DF2": 0.37, "r²SCAN+rVV10": 0.38, "optB88-vdW": 0.41, "RPBE": 0.47, "range": "0.10 eV, 25% of their mean size (0.04 eV without RPBE)", "signs": "agree"}, "rates": {"about": "By transition-state theory, at kT/h over the highest in free energy of the top and the two sides, with no tunnelling, diffusion or count of equivalent paths. Where two fragments meet, a constant is per site, and is to be multiplied by both coverages. The adsorbate's atoms vibrate harmonically on a rigid slab, with imaginary modes and those under 50 cm⁻¹ raised to that, which understates the entropy of what is loosely bound.", "°C": [200, 300, 400], "forward": {"rev-vdW-DF2_zero_point_change_to_the_top_eV": -0.03, "rev-vdW-DF2_prefactor_over_the_top_at_300_°C_per_s": "2.9e+12", "log10_rate_constant_per_s": {"rev-vdW-DF2": [1.5, 3.5, 4.8], "r²SCAN+rVV10": [0.0, 2.2, 3.8], "optB88-vdW": [1.6, 3.5, 4.9], "RPBE": [0.5, 2.6, 4.1], "range": [1.6, 1.3, 1.1], "range_without_RPBE": [1.6, 1.3, 1.1]}}, "backward": {"rev-vdW-DF2_zero_point_change_to_the_top_eV": -0.03, "rev-vdW-DF2_prefactor_over_the_top_at_300_°C_per_s": "1.4e+13", "log10_rate_constant_per_s": {"rev-vdW-DF2": [6.1, 7.4, 8.3], "r²SCAN+rVV10": [4.8, 6.3, 7.3], "optB88-vdW": [6.7, 7.8, 8.7], "RPBE": [6.2, 7.4, 8.3], "range": [1.9, 1.5, 1.4], "range_without_RPBE": [1.9, 1.5, 1.4]}}}, "in_rev-vdW-DF2": {"apart": {"SiOH*": "Si to 2 Mo and 1 Si", "OH*": "O to 2 Mo", "Si*": "Si to 3 Mo and 3 Si"}, "along_the_path": {"before": {"eV_against_the_top_on_the_structures_mesh": -0.13, "parting_O1–Si3_Å": 2.02, "bonded": "O to 1 Si; Si to 1 Mo and 2 Si"}, "top": {"eV_against_the_top_on_the_structures_mesh": 0.0, "parting_O1–Si3_Å": 2.71, "bonded": "O to 1 Si; Si to 1 Mo and 1 Si"}, "after": {"eV_against_the_top_on_the_structures_mesh": -0.53, "parting_O1–Si3_Å": 4.14, "bonded": "O to 1 Si; Si to 3 Mo and 3 Si"}}, "at_the_top": {"bonds_to_the_slab_Å": {"O1–Si(s)": [1.7], "Si3–Si(s)": [2.4], "Si3–Mo(s)": [2.5]}, "own_bonds_Å": {"O1–H2": 0.97}, "bader_charge_e": -0.61, "bader_charges_e": {"O1": -1.38, "H2": 0.57, "Si3": 0.2}, "work_function_eV": {"clean": 4.92, "with_it": 4.73}, "d_band_centre_of_the_bonded_atoms_when_clean_eV": -0.32, "largest_move_of_a_slab_atom_Å": 0.11, "wavenumbers_cm-1": "81i 112 154 171 250 296 602 824 3645", "structure_Å": "O1 0.00 0.00 1.76; H2 0.19 0.80 2.27; Si3 0.27 -2.66 1.36; Si(s) -0.01 0.16 0.07; Mo(s) -0.48 -2.22 -0.99; Si(s) 1.93 -1.55 0.03"}}, "run_times": ["a search for a fragment's poses with the learned potential PET-MAD (57 atoms): 101 s on 16 vCPUs (Intel Xeon).", "a search for a step's saddles with the learned potential PET-MAD (57 atoms): 1,473 s on 16 vCPUs (Intel Xeon).", "rev-vdW-DF2 search for a saddle and its ends in our DFT code, with the learned potential PET-MAD choosing the steps, 2 runs (57 atoms): 362 to 2,660 s each on 16 vCPUs (Intel Xeon).", "rev-vdW-DF2 relaxation of a slab in our DFT code (54 atoms): 20 s on 16 vCPUs (AMD EPYC).", "rev-vdW-DF2 single point on a slab in our DFT code, with a search for lower electronic states, 3 runs (54 to 57 atoms): 14 to 187 s each on 16 vCPUs (AMD EPYC, Intel Xeon).", "r²SCAN+rVV10 single point on a slab in our DFT code, with a search for lower electronic states, 2 runs (54 to 57 atoms): 74 to 105 s each on 16 vCPUs (AMD EPYC, Intel Xeon).", "optB88-vdW single point on a slab in our DFT code, with a search for lower electronic states, 2 runs (54 to 57 atoms): 19 to 40 s each on 16 vCPUs (AMD EPYC, Intel Xeon).", "RPBE single point on a slab in our DFT code, with a search for lower electronic states, 2 runs (54 to 57 atoms): 16 to 26 s each on 16 vCPUs (AMD EPYC).", "searches for saddles and their ends with a learned potential, and not DFT (57 atoms): 29 s on one shared H100.", "rev-vdW-DF2 force constants of an adsorbate by finite differences in our DFT code (57 atoms): 346 s on 16 vCPUs (Intel Xeon)."]}